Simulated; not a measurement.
{"formula": "ZrMn6Ge6", "space_group": "Immm", "property": "relaxed structure and formation energy", "method": {"name": "r²SCAN", "program": "dft", "known_error": "On magnetic metals in our tests, it missed measured formation enthalpies by 0.08 eV per atom and volumes by 2% on average. Its competing phases and elements may have used any of our builds. Put on one zero, their energies agreed within 0.13 meV per atom in nine of ten, but about one magnetic run in fifty ended in another state."}, "notes": ["A learned potential took the relaxation's first steps, and DFT finished it. No distortion of lower symmetry was looked for, except any that an order of spins or orbitals brings, so the crystal may be unstable against one.", "The hull is built from a list of measured and predicted phases of these elements, in the same method. Most of those were relaxed by a learned potential and then loosely by DFT, which in a few left the potential's cell as it was.", "In our tests the cohesive energies of 22 transition metals missed by 0.4 eV per atom on average, and a compound carries its elements' errors in proportion.", "The states at the Fermi level are averaged over about 0.1 eV.", "A label such as Mn1 counts that element's sites, in the structure's order.", "The formation energy is relative to ω-Zr (lower in r²SCAN than its usual form), antiferromagnetic δ-Mn (lower in r²SCAN than its usual form) and diamond Ge.", "r²SCAN can give a metal moments that are too large, or that the real one lacks, and can choose the wrong order."], "values": {"formation_energy_eV_per_atom": -0.266, "energy_above_hull_meV_per_atom": 21, "cohesive_energy_eV_per_atom": 3.98, "band_gap_eV": 0.0, "states_at_fermi_level_per_eV_per_atom": 0.35, "unenhanced_sommerfeld_coefficient_mJ_per_K2_per_mol_of_atoms": 0.83, "density_g_per_cm3": 7.69, "volume_Å3_per_atom": 14.23, "magnetic_order": "ferromagnetic", "kind_of_order_is_decided_in_this_method": true, "net_moment_μB_per_formula_unit": 13.62, "dimensions_of_bonding": 3, "is_polar": false, "nearest_neighbours_Å": {"Mn–Ge": 2.49, "Ge–Ge": 2.6, "Zr–Ge": 2.76}, "neighbours": {"Zr": "8 Ge (2 at 2.76 and 6 at 2.94 Å) and 12 Mn (8 at 3.27 and 4 at 3.30 Å)", "Mn1": "6 Ge (2 at 2.49, 2 at 2.52 and 2 at 2.66 Å), 4 Mn at 2.56 Å and 2 Zr at 3.30 Å [distorted icosahedron]", "Mn2": "6 Ge (2 at 2.51, 2 at 2.53 and 2 at 2.66 Å), 4 Mn (2 at 2.56 and 2 at 2.57 Å) and 2 Zr at 3.27 Å [distorted icosahedron]", "Ge1": "1 Ge at 2.60 Å, 6 Mn at 2.66 Å and 1 Zr at 2.76 Å", "Ge2": "6 Mn (2 at 2.49 and 4 at 2.51 Å), 1 Zr at 2.94 Å and 3 Ge (2 at 2.98 and 1 at 3.00 Å)", "Ge3": "6 Mn (2 at 2.52 and 4 at 2.53 Å), 3 Ge (1 at 2.85 and 2 at 2.98 Å) and 2 Zr at 2.94 Å"}, "lowest_mixture_of_other_formulas": [{"formula": "Mn5Ge3", "space_group": "P6_3/mcm", "share_of_atoms": 0.739, "formation_energy_eV_per_atom": -0.193, "structure_is_from": "the Materials Project"}, {"formula": "ZrGe2", "space_group": "Cmcm", "share_of_atoms": 0.231, "formation_energy_eV_per_atom": -0.625, "structure_is_from": "the Materials Project"}, {"formula": "Ge", "share_of_atoms": 0.031}], "energy_above_that_mixture_meV_per_atom": 21}, "measured": ["Measured on ZrMn6Ge6 (P6/mmm): volume 14.27 Å³/atom (diffraction)."], "structure": {"cell": {"a": 5.135, "b": 8.124, "c": 8.868}, "sites": [["Zr", "2a", 0, 0, 0], ["Mn", "4h", 0, 0.2448, 0.5], ["Mn", "8k", 0.25, 0.25, 0.25], ["Ge", "4g", 0, 0.3398, 0], ["Ge", "4i", 0, 0, 0.3311], ["Ge", "4j", 0.5, 0, 0.1607]], "relaxed_in": "r²SCAN", "before_relaxation": {"source": "a calculated one from the Alexandria database", "space_group": "Immm", "cell": {"a": 5.135, "b": 8.098, "c": 8.878}, "sites": [["Zr", "2a", 0, 0, 0], ["Mn", "4h", 0, 0.2473, 0.5], ["Mn", "8k", 0.25, 0.25, 0.25], ["Ge", "4g", 0, 0.341, 0], ["Ge", "4i", 0, 0, 0.3326], ["Ge", "4j", 0.5, 0, 0.164]]}}, "notes_on_the_results": {"notes": ["Another structure of this formula, a measured one (COD 1521308) in space group P6/mmm, lies 17 meV per atom below the crystal. That structure has a formation energy of −0.283 eV per atom and 14.2 Å³ per atom, and is listed with 13 atoms in its primitive cell. On its own mesh of k-points, that structure's gap is zero in r²SCAN."]}, "run_times": {"relaxation_and_ground_state": ["The learned potential PET-OMat, first guess at the structure, which DFT may not use (13 atoms): 13 s on 4 vCPUs (AMD EPYC).", "r²SCAN single point, 2 runs (13 atoms): 24 s (45 k-points, spin-polarised) and 27 s (256 k-points, light settings) on 4 vCPUs (Intel Xeon).", "r²SCAN single point, 21 runs (spin-polarised): from 7 s (13 atoms, 256 k-points, light settings) to 2.6 min (52 atoms, 144 k-points) on 16 vCPUs, summing to 15 min.", "r²SCAN relaxation, 5 runs (spin-polarised): from 17 s (13 atoms, 256 k-points, 6 steps) to 2.5 min (52 atoms, 60 k-points, 5 steps) on 16 vCPUs (Intel Xeon), summing to 7.6 min.", "r²SCAN single point (13 atoms, 256 k-points, spin-polarised, light settings): 34 s on 16 vCPUs (Intel Xeon).", "r²SCAN single point with band energies (13 atoms, 576 k-points, bands at 228 k-points, spin-polarised): 89 s on 16 vCPUs (Intel Xeon).", "Together these used 6.6 vCPU-hours."]}}